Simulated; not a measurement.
{"formula": "Y3MnFe8", "space_group": "R3m", "property": "electric field gradients and quadrupole couplings", "method": {"name": "r²SCAN", "program": "dft", "known_error": "In our tests on 74 crystals, none a known magnet or with a U, 83 quadrupole couplings lay typically 10% from the measured ones, but small ones can be far off, and in four salts with nearly degenerate d orbitals Fe's Mössbauer splittings were mostly 1.6 to 3 times too large."}, "notes": ["The gradients are for atoms at rest. Vzz is the tensor's principal value of largest size. A coupling is the size of eQVzz/h, for the isotope's tabulated quadrupole moment Q (Stone, IAEA, INDC(NDS)-0833, 2021). A site's number counts its element's sites in the structure's order.", "The gradients are those of the magnetic state, whose order, uneven filling of the orbitals or slight distortion can give a site a gradient or an asymmetry that the structure's symmetry forbids. Where it makes a site's atoms differ, the largest is given. An NQR line leaves out the hyperfine field of that order, which would split it.", "The remaining notes are on the crystal's structure and ground state.", "r²SCAN puts the magnetic metals Cr, Fe and Co too low in energy beside many of their compounds, so one that has been made can seem unstable, most of all where that element is among its competing phases.", "r²SCAN can give a metal moments that are too large, or that the real one lacks, and can choose the wrong order."], "caution": "Some of these results are doubtful; see the notes after them.", "structure": {"cell": {"a": 5.13, "c": 24.906}, "sites": [["Y", "3a", 0, 0, 0], ["Y", "3a", 0, 0, 0.1285], ["Y", "3a", 0, 0, 0.5099], ["Mn", "3a", 0, 0, 0.6328], ["Fe", "3a", 0, 0, 0.3171], ["Fe", "3a", 0, 0, 0.8175], ["Fe", "9b", 0.1671, 0.8329, 0.9019], ["Fe", "9b", 0.169, 0.831, 0.3976]], "relaxed_in": "r²SCAN", "starting_structure": "a calculated one from the Alexandria database"}, "values": {"sites": {"Y1": {"Vzz_1e21_V_per_m2": 5.46, "asymmetry": 0.0}, "Y2": {"Vzz_1e21_V_per_m2": -0.98, "asymmetry": 0.0}, "Y3": {"Vzz_1e21_V_per_m2": -0.93, "asymmetry": 0.0}, "Mn": {"Vzz_1e21_V_per_m2": -0.39, "asymmetry": 0.0, "Vzz_axis": "along c (towards a neighbouring Y)", "isotope": "55Mn", "quadrupole_coupling_size_MHz": 3.14, "highest_NQR_line_MHz": 0.942}, "Fe1": {"Vzz_1e21_V_per_m2": -5.36, "asymmetry": 0.0}, "Fe2": {"Vzz_1e21_V_per_m2": -6.78, "asymmetry": 0.0}, "Fe3": {"Vzz_1e21_V_per_m2": -6.92, "asymmetry": 0.23}, "Fe4": {"Vzz_1e21_V_per_m2": -6.16, "asymmetry": 0.11}}}, "ground_state": {"method": "r²SCAN", "program": "dft", "energy_above_hull_meV_per_atom": 91, "magnetic_order": "ferrimagnetic"}, "notes_on_the_results": {"notes": ["At Mn, a coarser mesh of k-points changes the gradient by 5%.", "By Löwdin's projections, Mn's d orbitals hold 5.55 electrons, and dxy + dx²−y² − (dxz + dyz)/2 − dz² is −0.01, with z along the axis of Vzz. These counts move charge from anions to cations, so they compare only between sites with like neighbours, and to about 0.03 electron. A positive imbalance makes Vzz more positive, but uneven p orbitals, which aren't counted, often outweigh it.", "At Y1, Y2, Y3, Fe1, Fe2, Fe3 and Fe4, a coarser mesh of k-points may change the gradient by up to a quarter, or by 0.04 × 10²¹ V/m² where it is small."]}, "run_times": {"this_property": ["r²SCAN single point with electric field gradients, 2 runs (12 atoms, spin-polarised): 36 s (500 k-points) and 2.1 min (1,323 k-points) on 16 vCPUs.", "r²SCAN single point (12 atoms, 512 k-points, spin-polarised): 55 s on 16 vCPUs (AMD EPYC).", "Together these used 57 vCPU-minutes."]}}